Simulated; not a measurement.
{"formula": "CsH2AsO4", "space_group": "Fdd2", "property": "spin–orbit splittings at the band edges", "method": {"name": "r²SCAN with spin–orbit coupling", "program": "dft", "known_error": "In our tests on 11 semiconductors with no atom heavier than tellurium, r²SCAN's split-off energies were typically 5% under the measured ones (in Carrier and Wei, arXiv:cond-mat/0403409), while its gaps are usually too narrow, and its spin splittings have had only one test against measurement (Sakano et al., arXiv:1205.3005)."}, "notes": ["The bands, and so the gap, were made self-consistent with spin–orbit coupling, with no atom moved.", "The remaining notes are on the crystal's structure and ground state.", "The gap in r²SCAN is typically 20 to 30% too narrow, by our tests."], "structure": {"cell": {"a": 11.192, "b": 11.605, "c": 7.887}, "sites": [["Cs", "8a", 0, 0, 0], ["H", "16b", 0.0716, 0.2091, 0.634], ["As", "8a", 0, 0, 0.5195], ["O", "16b", 0.0269, 0.3812, 0.1305], ["O", "16b", 0.1191, 0.0266, 0.3842]], "relaxed_in": "r²SCAN", "starting_structure": "a measured one, of the deuterated compound, from the Crystallography Open Database"}, "values": {"r²SCAN_gap_without_the_coupling_eV": 4.87, "r²SCAN_gap_with_the_coupling_eV": 4.87, "valence_top_at": "Γ", "conduction_bottom_at": "Γ", "valence_spin_splitting_meV": 0, "valence_spin_splitting_coefficient_α_eV_Å": "under 0.05", "conduction_spin_splitting_meV": 0, "conduction_spin_splitting_coefficient_α_eV_Å": "under 0.05"}, "ground_state": {"method": "r²SCAN", "program": "dft", "energy_above_hull_meV_per_atom": 0, "magnetic_order": "none"}, "notes_on_the_results": {"notes": ["Without the coupling, neither edge is a threefold level that lies clear of the other bands, so no split-off energy is given.", "Spins at the valence edge: the band's two branches lie within 1 meV of each other. Near Γ they have no splitting that is linear in k, or one with a coefficient under 0.05 eV Å. The fit gives about 0.024, which is too small to be resolved here.", "Spins at the conduction edge: the band's two branches lie within 1 meV of each other. Near Γ they have no splitting that is linear in k, or one with a coefficient under 0.05 eV Å."]}, "run_times": {"this_property": ["r²SCAN+SOC single point with band energies (16 atoms, 32 k-points, with a search for the band edges over many further k-points): 43 s on 16 vCPUs (AMD EPYC)."]}}